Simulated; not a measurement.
{"formula": "V2Pd8In", "space_group": "C2/m", "property": "electric field gradients and quadrupole couplings", "method": {"name": "r²SCAN", "program": "our DFT code", "known_error": "In our tests on 74 crystals, none a known magnet or with a U, 83 quadrupole couplings lay typically 10% from the measured ones, but small ones can be far off, and in four salts with nearly degenerate d orbitals Fe's Mössbauer splittings were mostly 1.6 to 3 times too large."}, "notes": ["The gradients are for atoms at rest. Vzz is the tensor's principal value of largest size. A coupling is the size of eQVzz/h, for the isotope's tabulated quadrupole moment Q (Stone, IAEA, INDC(NDS)-0833, 2021). A site's number counts its element's sites in the structure's order.", "Spin–orbit coupling is left out, which can move the gradients at and beside In. In our tests it moved some heavy elements' by next to nothing, and Bi's in Bi₂Se₃ by over half.", "The gradients are those of the magnetic state, whose order, uneven filling of the orbitals or slight distortion can give a site a gradient or an asymmetry that the structure's symmetry forbids. Where it makes a site's atoms differ, the largest is given. An NQR line leaves out the hyperfine field of that order, which would split it.", "The remaining notes are on the crystal's structure and ground state.", "A non-collinear magnetic order, of which none was calculated, may be lower.", "r²SCAN can give a metal moments that are too large, or that the real one lacks, and can choose the wrong order."], "caution": "Some of these results are doubtful; see the notes after them.", "structure": {"cell": {"a": 14.089, "b": 3.947, "c": 6.202, "beta": 105.06}, "sites": [["V", "4i", 0.2749, 0, 0.3534], ["Pd", "4i", 0.0988, 0, 0.4645], ["Pd", "4i", 0.1826, 0, 0.9172], ["Pd", "4i", 0.3537, 0, 0.7965], ["Pd", "4i", 0.4535, 0, 0.2734], ["In", "2a", 0, 0, 0]], "relaxed_in": "r²SCAN", "starting_structure": "a calculated one from the Alexandria database"}, "values": {"sites": {"V": {"Vzz_1e21_V_per_m2": 1.62, "asymmetry": 0.65, "isotope": "51V", "quadrupole_coupling_size_MHz": 2.04, "highest_NQR_line_MHz": 0.417}, "Pd1": {"Vzz_1e21_V_per_m2": 3.64, "asymmetry": 0.34, "isotope": "105Pd", "quadrupole_coupling_size_MHz": 58.1, "highest_NQR_line_MHz": 17.0}, "Pd2": {"Vzz_1e21_V_per_m2": 3.21, "asymmetry": 0.26, "isotope": "105Pd", "quadrupole_coupling_size_MHz": 51.2, "highest_NQR_line_MHz": 15.1}, "Pd3": {"Vzz_1e21_V_per_m2": -5.96, "asymmetry": 0.67, "isotope": "105Pd", "quadrupole_coupling_size_MHz": 95.0, "highest_NQR_line_MHz": 26.5}, "Pd4": {"Vzz_1e21_V_per_m2": 4.61, "asymmetry": 0.38, "isotope": "105Pd", "quadrupole_coupling_size_MHz": 73.5, "highest_NQR_line_MHz": 21.5}, "In": {"Vzz_1e21_V_per_m2": -5.17, "asymmetry": 0.14, "Vzz_axis": "at 22° to its shortest bond (to Pd)", "isotope": "115In", "quadrupole_coupling_size_MHz": 96.5, "highest_NQR_line_MHz": 16.1}}}, "ground_state": {"method": "r²SCAN", "program": "our DFT code", "energy_above_hull_meV_per_atom": 46, "magnetic_order": "antiferromagnetic"}, "notes_on_the_results": {"notes": ["By Löwdin's projections, In's p orbital along the axis of Vzz holds 0.78 electrons, and the two across it 0.72 each on average. These counts move charge from anions to cations, so they compare only between sites with like neighbours, and to about 0.03 electron. In our tests an imbalance of under 0.2 electron followed the gradient poorly.", "The gradient at Pd1, Pd2, Pd3 and Pd4 is what is left of large parts that cancel. In our repeats of gradients over 0.3 × 10²¹ V/m² that passed our other checks, our DFT code's and VASP's sizes differed by over a quarter at 3 of 36 sites of Pd and 12 of 55 of Pt.", "At V, Pd1, Pd2, Pd3 and Pd4, a coarser mesh of k-points may change the gradient by up to a quarter, or by 0.04 × 10²¹ V/m² where it is small."]}, "run_times": {"this_property": ["Our DFT code, r²SCAN single point with electric field gradients (22 atoms, 648 k-points, spin-polarised): 4.1 min on 32 vCPUs (AMD EPYC).", "Our DFT code, r²SCAN single point with electric field gradients (22 atoms, 288 k-points, spin-polarised): 3.2 min on 16 vCPUs (AMD EPYC).", "Our DFT code, r²SCAN single point (22 atoms, 320 k-points, spin-polarised): 4.5 min on 16 vCPUs (AMD EPYC).", "Together these used 4.2 vCPU-hours."]}}